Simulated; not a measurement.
{"formula": "BaPd2GeSb", "space_group": "P4/nmm", "property": "plasma frequency and Fermi velocity", "method": {"name": "r²SCAN", "program": "The DFT code and BoltzTraP2 26.3.1", "known_error": "In our tests on 28 metals, its plasma frequencies missed the measured ones by 13% in the median and were mostly too high, most of all in the magnets Fe and FeSn, at 1.7 and 2.6 times the measured."}, "notes": ["BoltzTraP2 interpolated the bands from 1470 irreducible k-points. The sums over the Fermi surface are at 300 K, without spin–orbit coupling. The plasma frequency is Drude's, unscreened. All electrons are taken to have one mean free path λ, which isn't calculated. Correlations that make electrons heavier are left out."], "structure": {"origin_choice": 2, "cell": {"a": 4.633, "c": 10.626}, "sites": [["Ba", "2c", 0.25, 0.25, 0.2594], ["Pd", "2a", 0.75, 0.25, 0], ["Pd", "2c", 0.25, 0.25, 0.6085], ["Ge", "2b", 0.75, 0.25, 0.5], ["Sb", "2c", 0.25, 0.25, 0.8701]], "relaxed_in": "r²SCAN", "starting_structure": "a calculated one from the Open Quantum Materials Database"}, "values": {"plasma_frequency_eV": 4.58, "rms_fermi_velocity_1e5_m_per_s": 5.9, "resistivity_times_mean_free_path_1e-16_ohm_m2": 14.6, "lowest_plasma_frequency_eV": 3.26, "highest_plasma_frequency_eV": 5.12, "resistivity_times_mean_free_path_along_best_axis_1e-16_ohm_m2": 11.7, "resistivity_times_mean_free_path_along_worst_axis_1e-16_ohm_m2": 28.6}, "ground_state": {"method": "r²SCAN", "program": "dft", "energy_above_hull_meV_per_atom": 30, "magnetic_order": "none"}, "notes_on_the_results": {"notes": ["The plasma frequency is 5.12 eV in the ab plane and 3.26 along c, with a root mean square of 4.58. On their own k-mesh, these sums have 0.53 states per eV and atom at the Fermi level.", "The resistivity times λ is 11.7 × 10⁻¹⁶ Ω m² in the ab plane and 28.6 along c, with a harmonic mean of 14.6."]}, "run_times": {"this_property": ["r²SCAN single point with band energies (10 atoms, 196 k-points, bands at 40 k-points): 25 s on 4 vCPUs (AMD EPYC).", "r²SCAN single point with band energies, 9 runs (10 atoms, 196 k-points): from 11 s (bands at 105 k-points) to 29 s (bands at 320 k-points) on 16 vCPUs (AMD EPYC), summing to 3.3 min.", "BoltzTraP2, band interpolation and Boltzmann transport, 5 runs (10 atoms): from 4 s (6 bands, 40 irreducible k-points) to 17 s (7 bands, 1,470 irreducible k-points) on 4 vCPUs (Intel Xeon), summing to 40 s.", "Together these used 57 vCPU-minutes."]}}